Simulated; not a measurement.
{"formula": "Li5ReO6", "space_group": "C2/m", "property": "band gap", "method": {"name": "HSE06, without phonons or spin–orbit coupling, but for the values that name the coupling", "program": "dft", "known_error": "In our tests on 25 oxides of early transition metals to which it gave 2 to 4 eV, HSE06 missed the measured gap, mostly an edge of absorption, by 0.4 eV on average, and was usually too wide."}, "notes": ["The change that spin–orbit coupling makes to the gap is from HSE06 made self-consistent with it.", "Coordinates of k are in the reciprocal axes of the conventional cell."], "values": {"band_gap_eV": 3.62, "gap_type": "indirect", "valence_top_at": "zone-boundary point k = (0, 1, 0)", "conduction_bottom_at": "zone-boundary point k = (0.5, 0.5, −0.5)", "least_direct_gap_eV": 3.72, "least_direct_gap_at": "zone-boundary point k = (0, 1, 0)", "band_gap_with_spin_orbit_eV": 3.54, "least_direct_gap_with_spin_orbit_eV": 3.63}, "structure": {"cell": {"a": 5.029, "b": 8.676, "c": 4.997, "beta": 110.03}, "sites": [["Li", "2a", 0, 0, 0], ["Li", "4g", 0, 0.3233, 0], ["Li", "4h", 0, 0.1663, 0.5], ["Re", "2d", 0, 0.5, 0.5], ["O", "4i", 0.2717, 0, 0.7266], ["O", "8j", 0.2304, 0.3468, 0.734]], "relaxed_in": "r²SCAN", "starting_structure": "a measured one from the Crystallography Open Database"}, "ground_state": {"method": "r²SCAN", "program": "dft", "energy_above_hull_meV_per_atom": 0, "band_gap_eV": 2.64, "band_gap_with_spin_orbit_eV": 2.56, "magnetic_order": "none"}, "run_times": {"this_property": ["HSE06 single point with band energies (12 atoms, 100 k-points, bands at 8 k-points): 16 s on 16 vCPUs (AMD EPYC).", "HSE06 single point (12 atoms, 36 k-points): 8 s on 16 vCPUs (AMD EPYC).", "HSE06+SOC single point (12 atoms, 36 k-points): 26 s on 16 vCPUs (AMD EPYC).", "Together these used 13 vCPU-minutes."]}}